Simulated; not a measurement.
{"formula": "Sc5Ir", "space_group": "C2/m", "property": "magnetic ordering temperature, exchange couplings and magnons", "method": {"name": "r²SCAN linear response, with a classical Monte Carlo", "program": "The DFT code and UppASD 6.0.2"}, "notes": ["The spins are turned slightly, with all the electrons free to relax, and the energy is mapped on E = −Σ J e·e over pairs of unit vectors, so a positive J favours parallel spins.", "The response is on a k-mesh of 384 points, with 132 empty bands and a smearing of 0.1 eV.", "The Curie–Weiss temperature is much rougher than an ordering temperature, and can have the wrong sign where couplings compete.", "A coupling's neighbours are the number of such pairs that an atom of its first site has, on average.", "An element's sites are numbered as they come in the structure.", "The values leave out spin–orbit coupling.", "The remaining notes are on the crystal's structure and ground state.", "r²SCAN can give a metal moments that are too large, or that the real one lacks, and can choose the wrong order."], "caution": "Some of these results are doubtful; see the notes after them.", "values": {"neel_temperature_K": 125, "mean_field_temperature_K": 190, "curie_weiss_temperature_K": 43, "model_keeps_the_order": true, "magnon_bandwidth_meV": 356, "mean_spins_with_what_they_induce_μB": {"Sc1": 0.58}, "chief_couplings": [{"pair": "Sc1–Sc1", "distance_Å": 3.35, "neighbours": 2, "spins": "parallel", "J_meV": 18.5}, {"pair": "Sc1–Sc1", "distance_Å": 5.84, "neighbours": 4, "spins": "opposed", "J_meV": -0.7}, {"pair": "Sc1–Sc1", "distance_Å": 6.69, "neighbours": 2, "spins": "parallel", "J_meV": -5.6}, {"pair": "Sc1–Sc1", "distance_Å": 7.51, "neighbours": 4, "spins": "opposed", "J_meV": -2.8}, {"pair": "Sc1–Sc1", "distance_Å": 7.8, "neighbours": 4, "spins": "opposed", "J_meV": 0.49}, {"pair": "Sc1–Sc1", "distance_Å": 9.12, "neighbours": 4, "spins": "opposed", "J_meV": -2.7}, {"pair": "Sc1–Sc1", "distance_Å": 10.04, "neighbours": 2, "spins": "parallel", "J_meV": 2.4}]}, "structure": {"cell": {"a": 11.183, "b": 3.346, "c": 7.682, "beta": 112.08}, "sites": [["Sc", "2a", 0, 0, 0], ["Sc", "4i", 0.3347, 0, 0.2093], ["Sc", "4i", 0.3627, 0, 0.6299], ["Ir", "2c", 0, 0, 0.5]], "relaxed_in": "r²SCAN", "starting_structure": "a calculated one from the Alexandria database"}, "ground_state": {"method": "r²SCAN", "program": "dft", "energy_above_hull_meV_per_atom": 86, "magnetic_order": "antiferromagnetic"}, "notes_on_the_results": {"notes": ["In this calculation it is a metal.", "All of one atom's couplings add up to: Sc1 +49.2 meV. In such a sum each counts as positive where it favours this order. The model fades them out between 7 and 14 Å, and each sum is of the faded ones, though the chief couplings are given whole. In the model, parallel spins lie 19 meV per spin above this order, with the structure held.", "In the model this order is stable against every small turn, so no spiral, canting or other order lies lower.", "Moments this small change their size as they turn, which the model leaves out, so the temperatures may be wrong by a factor of two or more.", "The magnons are from linear spin-wave theory without anisotropy, and long waves travel at 55 km/s in the fastest direction and 44 in the slowest. But the long waves depend too much on distant couplings for that to be given as a value. The higher magnons would be broadened by the electrons' spin flips. The model holds these small moments at a fixed size, so its magnons may be far off."]}, "run_times": {"this_property": ["r²SCAN single point (12 atoms, 60 k-points, spin-polarised, light settings): 24 s on 4 vCPUs (AMD EPYC).", "r²SCAN single point with exchange couplings (12 atoms, 384 k-points, spin-polarised): 48 min on 16 vCPUs (AMD EPYC).", "UppASD, classical Heisenberg Monte Carlo temperature scan with the model's ground state and spin waves (2 spins and 86 couplings per cell, supercells of some thousands of spins): 25 s on 16 vCPUs (AMD EPYC).", "Together these used 13 vCPU-hours."]}}